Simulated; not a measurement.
{"formula": "K2NaLiI4", "space_group": "Imma", "property": "electric field gradients and quadrupole couplings", "method": {"name": "r²SCAN+rVV10", "program": "dft", "known_error": "In our tests on 74 crystals, 83 quadrupole couplings of various elements lay typically 10% from the measured ones, and within 25% four times in five, though small ones can be far off."}, "notes": ["The gradients are for atoms at rest. Vzz is the tensor's principal value of largest size. A coupling is the size of eQVzz/h, for the isotope's tabulated quadrupole moment Q (Stone, IAEA, INDC(NDS)-0833, 2021). A site's number counts its element's sites in the structure's order.", "Spin–orbit coupling is left out, which can move the gradients at and beside I. In our tests it moved some heavy elements' by next to nothing, and Bi's in Bi₂Se₃ by over half.", "The remaining notes are on the crystal's structure and ground state.", "The gap of a halide in r²SCAN+rVV10 is typically 25 to 35% too narrow, by our tests.", "With spin–orbit coupling a gap in r²SCAN+rVV10 is usually too narrow, so it needn't be nearer the real one than the gap without."], "structure": {"cell": {"a": 9.298, "b": 9.395, "c": 13.205}, "sites": [["K", "4a", 0, 0, 0], ["K", "4c", 0.25, 0.25, 0.25], ["Na", "4b", 0, 0, 0.5], ["Li", "4d", 0.25, 0.25, 0.75], ["I", "8h", 0, 0.0258, 0.7425], ["I", "8i", 0.2344, 0.25, 0.514]], "relaxed_in": "r²SCAN+rVV10", "starting_structure": "a calculated one from the Alexandria database"}, "values": {"sites": {"K1": {"Vzz_1e21_V_per_m2": 0.55, "asymmetry": 0.5, "isotope": "39K", "quadrupole_coupling_size_MHz": 0.801, "highest_NQR_line_MHz": 0.417}, "K2": {"Vzz_1e21_V_per_m2": 0.46, "asymmetry": 0.56, "isotope": "39K", "quadrupole_coupling_size_MHz": 0.672, "highest_NQR_line_MHz": 0.353}, "Na": {"Vzz_1e21_V_per_m2": -0.21, "asymmetry": 0.24, "isotope": "23Na", "quadrupole_coupling_size_MHz": 0.518, "highest_NQR_line_MHz": 0.261}, "Li": {"Vzz_1e21_V_per_m2": -0.016, "asymmetry": 0.48, "isotope": "7Li", "quadrupole_coupling_size_MHz": 0.016, "highest_NQR_line_MHz": 0.008}, "I1": {"Vzz_1e21_V_per_m2": -3.61, "asymmetry": 0.4, "Vzz_axis": "at 80° to its shortest bond (to Li)", "isotope": "127I", "quadrupole_coupling_size_MHz": 60.1, "highest_NQR_line_MHz": 17.5}, "I2": {"Vzz_1e21_V_per_m2": 3.57, "asymmetry": 0.71, "Vzz_axis": "towards a neighbouring Li", "isotope": "127I", "quadrupole_coupling_size_MHz": 59.4, "highest_NQR_line_MHz": 16.5}}}, "ground_state": {"method": "r²SCAN+rVV10", "program": "dft", "energy_above_hull_meV_per_atom": 26, "magnetic_order": "none"}, "notes_on_the_results": {"notes": ["By Löwdin's projections, I1's p orbital along the axis of Vzz holds 1.91 electrons, and the two across it 1.90 each on average; I2's p orbital along the axis of Vzz holds 1.90 electrons, and the two across it 1.91 each on average. These counts move charge from anions to cations, so they compare only between sites with like neighbours, and to about 0.03 electron. In our tests an imbalance of under 0.2 electron followed the gradient poorly."]}, "run_times": {"this_property": ["r²SCAN+rVV10 single point with electric field gradients (16 atoms, 72 k-points): 12 s on 16 vCPUs (Intel Xeon).", "r²SCAN+rVV10 single point (16 atoms, 72 k-points): 27 s on 16 vCPUs (Intel Xeon).", "Together these used 10 vCPU-minutes."]}}